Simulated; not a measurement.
{"what": "The passage of one Cl atom through monolayer h-BN with a six-atom hole (one ring) whose 6 rim atoms each carry one H.", "series": ["Non-metal atoms through monolayer h-BN with a six-atom hole (one ring) whose 6 rim atoms each carry one H (the atom changes)", "Cl atoms through openings in monolayer h-BN (the opening changes)", "Cl atoms through sheets with a six-atom hole (one ring) whose 6 rim atoms each carry one H (the sheet changes)"], "method": "Plane-wave PAW DFT in VASP 6.6.1, with Gaussian smearing of 0.01 eV, and a correction of the energy for the cell's dipole. Structures, and every value that names no other method, are from r²SCAN+rVV10 on Γ alone, at its own lattice constant. Structures, paths and vibrations are on quicker settings (450 eV, coarser grids and softer datasets), and the values under energies are single points at 500 eV. At each minimum and top the next lower total moment was tried too. So was the next higher, if the free guest and the empty sheet have that much, if moments were opposed, or if the gap for turning a spin was under 1.2 eV. Where a low-lying state had two or more unpaired electrons on separate atoms, one start with those opposed was tried as well. The values of HSE06+D3(BJ), rev-vdW-DF2, RPBE+D3(0) are single points at those structures, from r²SCAN+rVV10's lowest spin state and any of another total within 0.4 eV, and not their own minima or saddles. D3 is added by the library dftd3, with no three-body term. The periodic cell is neutral, with one guest, and the sheet free-standing, with no substrate or field. Spin is collinear, with no spin–orbit coupling. Energies are static, with no zero-point or thermal terms, except where they say so.", "search": "The learned potential PET-MAD-S 1.6 proposed the structures: it dropped the atom on up to ten spots of each face (or of one, where they're alike) and put it at 16 random places in the sheet, all within 3.5 Å of the defect's middle, and relaxed 4 ways through, of which 2 had their minima relaxed in DFT. The minima and tops given here were then relaxed in r²SCAN+rVV10, with every atom free and the cell fixed, by our own optimiser. A hop's images were roughly relaxed across it, each with a spring to its proposed place, and its saddle was then converged with no spring. A saddle's order was tested only in the guest's own vibrations. The atom was also dropped into the widest channel in r²SCAN+rVV10 itself, and straight over the potential's best landing if that lay within the sheet and no other drop had reached it. The potential disfavours an unbonded atom, so DFT also tried it in the widest straight channel, which promised no lower way. The path is the lowest over all those hops, which may be joined through copies by symmetry. Hops that looked far lower than the highest weren't climbed. No path was tried on which the atom stays behind in place of one of the sheet's, or carries one away, so a lower route may exist.", "lab_check": "This kind missed its only measured barrier: r²SCAN+rVV10 gives 4.2 eV for H through flat graphene, four times the 1.0 eV that one lab infers for it (Sun et al., arXiv:1912.09220), perhaps of another process. H's binding to graphene is within 3% of a value inferred from its lifetime on graphite, and Si's bond in graphene's vacancy within 4% of its imaged length. Six of seven observed sites or moments are right. The exception is H on h-BN, which is seen on B in a thin film, and here rests unbonded. Nothing is checked for the chalcogenides, or for a barrier at a defect.", "known_errors": "The search can miss a lower path or minimum. Two random cases that were searched again, harder and from another seed, gave the same within 1 meV, which is too few to say how often. The cell's size is still untested for atoms. The other functionals are at the main one's lattice constant, so part of their spread is strain. In graphene and h-BN, RPBE gains about 0.8 eV for each Å by which the sheet's bonds lengthen in all, which can be most of a low barrier, and rev-vdW-DF2 a third of that. ", "definitions": "A minimum counts if the guest has pulled none of the sheet's atoms from its place and lies within 4.3 Å of the defect's axis, or else only where no other was found. A landing is the lowest such one that an atom dropped from that side relaxed into, which can lie within the sheet, or any lower one on the paths at over 0.5 Å from the middle on that side, if the way from there has the same top. A barrier is the path's top over that landing, so it leaves out the energy to get away again afterwards. The binding energy is the free atom's and the empty sheet's, less that of the deepest minimum that counts, which needn't lie on the path. A height is over the sheet's middle plane, as that lies about the atom. ", "empty_sheet": {"cell": "B33N33H6", "lattice_constant_A": 2.498, "faces_are_alike": true, "widest_straight_channel_radius_to_the_nuclei_A": 1.72, "buckling_A": 0.01, "cell_moment_muB": 0, "gap_between_the_cells_levels_at_Γ_eV": {"r²SCAN+rVV10": 4.93, "HSE06+D3(BJ)": 5.62}, "about": "It was relaxed from the lowest form that an earlier search, in our DFT code, had found from starts near the plain cut. One whose atoms have hopped to other sites could be lower.", "largest_move_as_the_opening_relaxed_A": 0.17}, "free_atom_moment_muB": {"r²SCAN+rVV10": 1.0, "HSE06+D3(BJ)": 1.0, "rev-vdW-DF2": 1.0, "RPBE+D3(0)": 1.0}, "energies": {"barrier_from_above_eV": {"r²SCAN+rVV10": 0.73, "HSE06+D3(BJ)": 0.72, "rev-vdW-DF2": 0.72, "RPBE+D3(0)": 0.73}, "binding_energy_eV": {"r²SCAN+rVV10": 0.76, "HSE06+D3(BJ)": 0.51, "rev-vdW-DF2": 0.91, "RPBE+D3(0)": 0.83}, "top_over_the_free_atom_eV": {"r²SCAN+rVV10": -0.03, "HSE06+D3(BJ)": 0.21, "rev-vdW-DF2": -0.19, "RPBE+D3(0)": -0.1}, "deepest_minimum_over_half_a_molecule_of_Cl₂_eV": {"r²SCAN+rVV10": 0.53, "HSE06+D3(BJ)": 0.8, "rev-vdW-DF2": 0.51, "RPBE+D3(0)": 0.47}, "top_over_half_a_molecule_of_Cl₂_eV": {"r²SCAN+rVV10": 1.26, "HSE06+D3(BJ)": 1.52, "rev-vdW-DF2": 1.23, "RPBE+D3(0)": 1.2}, "deepest_minimum_over_an_adatom_on_the_perfect_sheet_eV": {"r²SCAN+rVV10": -0.12, "HSE06+D3(BJ)": -0.01, "rev-vdW-DF2": -0.17, "RPBE+D3(0)": -0.21}, "top_over_an_adatom_on_the_perfect_sheet_eV": {"r²SCAN+rVV10": 0.61, "HSE06+D3(BJ)": 0.71, "rev-vdW-DF2": 0.56, "RPBE+D3(0)": 0.52}}, "agreement": {"barrier_from_above": "The 4 functionals span 0.010 eV (1% of r²SCAN+rVV10's value), and agree on the sign.", "binding_energy": "The 4 functionals span 0.40 eV (53% of r²SCAN+rVV10's value), and agree on the sign.", "top_over_the_free_atom": "The 4 functionals span 0.40 eV (1333% of r²SCAN+rVV10's value), and differ in sign."}, "the_guest's_vibrations_per_cm": {"about": "Harmonic, and negative where imaginary. The sheet is held still, so the top's lowest, which is taken as the one along the path, can be real. Those under about 100, or 200 for H, are within the noise.", "at_the_landing_from_above": [104, 170, 300], "at_the_top": [69, 145, 152]}, "what_zero_point_energy_would_add_to_the_barrier_eV": -0.02, "rates": {"about": "Passages a second of an atom at the upper landing, by harmonic transition-state theory with no tunnelling: the prefactor times exp(−barrier/kT). The prefactor has only the guest's own vibrations and zero-point energy, with the sheet held still and soft or imaginary modes taken as at least 50 cm⁻¹, so it's rough, by a factor of ten or more. It leaves out getting away on the far side, and the atom's leaving, pairing or etching the sheet by easier ways.", "at_25_C": {"log10_of_the_prefactor_per_s": 12.9, "log10_of_the_rate_per_s": {"r²SCAN+rVV10": 0.6, "HSE06+D3(BJ)": 0.7, "rev-vdW-DF2": 0.7, "RPBE+D3(0)": 0.6}, "spread_in_decades": 0.2}, "at_400_C": {"log10_of_the_prefactor_per_s": 12.9, "log10_of_the_rate_per_s": {"r²SCAN+rVV10": 7.4, "HSE06+D3(BJ)": 7.5, "rev-vdW-DF2": 7.5, "RPBE+D3(0)": 7.4}, "spread_in_decades": 0.1}}, "landing_from_above": {"height_A": 1.59, "nearest_neighbours_A": {"B": [1.91]}, "moment_in_the_guest's_paw_sphere_muB": 0.11, "guest_bader_charge_e": -0.64, "largest_move_of_a_sheet_atom_A": 0.64, "cell_moment_muB": {"r²SCAN+rVV10": 1.0, "HSE06+D3(BJ)": 1.0, "rev-vdW-DF2": 1.0, "RPBE+D3(0)": 1.0}, "gap_between_the_cells_levels_at_Γ_eV": {"r²SCAN+rVV10": 0.53, "HSE06+D3(BJ)": 1.13}}, "top_of_the_path": {"height_A": 1.48, "nearest_neighbours_A": {"H": [1.93], "B": [2.44]}, "moment_in_the_guest's_paw_sphere_muB": 0.34, "guest_bader_charge_e": -0.4, "largest_move_of_a_sheet_atom_A": 2.34, "cell_moment_muB": {"r²SCAN+rVV10": 1.0, "HSE06+D3(BJ)": 1.0, "rev-vdW-DF2": 1.0, "RPBE+D3(0)": 1.0}, "gap_between_the_cells_levels_at_Γ_eV": {"r²SCAN+rVV10": 1.19, "HSE06+D3(BJ)": 1.92}, "energy_of_deforming_the_sheet_alone_eV": 1.14}, "held_in_the_widest_channel": {"about": "In r²SCAN+rVV10 on the quicker settings, with the atom held at the height at which that is narrowest, and all else roughly relaxed on a spring. It needn't be a minimum or a saddle.", "over_the_free_atom_eV": 1.31}, "path": {"about": "From above to below, in r²SCAN+rVV10 on the quicker settings. Energies count from the landing from above, and the images' include the smearing's entropy. Images are only roughly relaxed, on springs, and can lie a few per cent over a saddle. Of two humps in a hop that mirror each other only one was climbed.", "steps": [{"minimum_eV": 0.0, "height_A": 1.59, "nearest_neighbours_A": {"B": [1.91]}}, {"hop": "it gave no reliable top, but its images lie well under the highest hop's", "highest_image_eV": 0.27}, {"minimum_eV": 0.02, "height_A": 2.44, "nearest_neighbours_A": {"N": [2.51]}}, {"hop": "climbed", "top_eV": 0.72, "images_height_A": [2.44, 2.35, 2.25, 2.13, 2.01, 1.9, 1.84, 1.82, 1.83, 1.84, 1.62, 1.42, 1.51, 1.69, 1.48, 1.15, 0.94, 0.71, 0.41, 0.08, -0.33, -0.74, -1.08, -1.34, -1.51, -1.53, -1.69, -1.95, -1.9, -1.85, -1.83, -1.88, -1.82, -1.55, -1.41, -1.59], "images_eV": [0.02, 0.03, 0.05, 0.09, 0.14, 0.18, 0.22, 0.24, 0.22, 0.24, 0.25, 0.04, 0.08, 0.28, 0.72, 0.32, 0.42, 0.54, 0.63, 0.65, 0.6, 0.46, 0.28, 0.13, 0.04, 0.01, 0.23, 0.23, 0.23, 0.24, 0.23, 0.27, 0.28, 0.25, 0.04, 0.0], "images_cell_moment_muB": [1.0, 1.0, 1.0, 1.0, 1.0, 1.0, 1.0, 1.0, 1.0, 1.0, 1.0, 1.0, 1.0, 1.0, 1.0, 1.0, 1.0, 1.0, 1.0, 1.0, 1.0, 1.0, 1.0, 1.0, 1.0, 1.0, 1.0, 1.0, 1.0, 1.0, 1.0, 1.0, 1.0, 1.0, 1.0, 1.0], "its_dips_relaxed": [{"minimum_eV": 0.0, "height_A": 1.59, "nearest_neighbours_A": {"B": [1.91]}}, {"minimum_eV": 0.26, "height_A": 1.42, "nearest_neighbours_A": {"B": [1.86]}}]}, {"minimum_eV": 0.0, "height_A": -1.59, "nearest_neighbours_A": {"B": [1.91]}}], "crosses_this_far_from_the_axis_A": 1.0}, "structures": {"about": "Cartesian positions in Å, from r²SCAN+rVV10, of the guest and then of 24 of the sheet's atoms about its way.", "cell": [[14.99, 0.0, 0.0], [-7.495, 12.982, 0.0], [0.0, 0.0, 14.0]], "empty": ["B -1.25 3.61 0.00", "N 0.00 2.95 0.00", "B 2.50 -2.89 0.00", "N 2.55 -1.47 0.00", "B 2.53 1.46 0.01", "N 3.75 0.73 0.00", "B 1.25 3.61 0.00", "N 2.51 2.88 0.00", "B 3.75 -0.72 0.00", "N -3.75 0.73 0.00", "B -2.50 -2.89 0.00", "N -1.24 -3.61 0.00", "B -3.75 -0.72 0.00", "N -2.55 -1.47 -0.01", "B -2.53 1.46 0.00", "N -2.51 2.88 0.00", "B 0.00 -2.92 0.00", "N 1.24 -3.61 0.00", "H 0.00 -1.72 0.00", "H -1.68 -0.97 -0.01", "H -1.49 0.86 0.00", "H 0.00 1.94 0.00", "H 1.49 0.86 0.01", "H 1.68 -0.97 0.01"], "landing_from_above": ["Cl 0.00 -1.63 1.89", "B -1.25 3.61 -0.08", "N 0.00 2.95 -0.09", "B 2.52 -2.88 0.18", "N 2.56 -1.47 0.10", "B 2.53 1.46 -0.08", "N 3.75 0.73 -0.05", "B 1.25 3.61 -0.08", "N 2.51 2.89 -0.08", "B 3.76 -0.72 0.00", "N -3.75 0.73 -0.05", "B -2.52 -2.88 0.18", "N -1.27 -3.61 0.31", "B -3.76 -0.72 0.00", "N -2.56 -1.47 0.11", "B -2.53 1.46 -0.08", "N -2.51 2.89 -0.08", "B 0.00 -2.87 0.45", "N 1.27 -3.61 0.31", "H 0.00 -2.06 -0.54", "H -1.70 -0.96 0.22", "H -1.49 0.86 -0.12", "H 0.00 1.94 -0.09", "H 1.49 0.86 -0.12", "H 1.70 -0.96 0.22"], "top_of_the_path": ["Cl 0.02 -0.80 1.71", "B -1.25 3.63 -0.22", "N 0.00 2.96 -0.27", "B 2.51 -2.87 0.23", "N 2.55 -1.46 0.08", "B 2.53 1.47 -0.26", "N 3.75 0.74 -0.16", "B 1.25 3.63 -0.23", "N 2.51 2.90 -0.23", "B 3.75 -0.71 -0.06", "N -3.75 0.74 -0.12", "B -2.52 -2.87 0.26", "N -1.26 -3.60 0.46", "B -3.75 -0.71 -0.02", "N -2.55 -1.46 0.13", "B -2.53 1.47 -0.22", "N -2.51 2.90 -0.21", "B 0.00 -3.11 0.92", "N 1.26 -3.60 0.44", "H 0.01 -2.69 2.12", "H -1.69 -0.95 0.25", "H -1.50 0.87 -0.33", "H 0.00 1.96 -0.29", "H 1.50 0.87 -0.39", "H 1.69 -0.95 0.19"]}, "run_times": ["r²SCAN+rVV10 relaxations of the perfect sheet's unit in VASP, at eight lattice constants (2 atoms): 412 s on 8 vCPUs (AMD EPYC).", "r²SCAN+rVV10 relaxation in VASP, with any trials of other spin states, 9 runs (72 to 73 atoms): 176 to 8,798 s each on 16 vCPUs (AMD EPYC, Intel Xeon).", "a search for resting places and paths, by the learned potential PET-MAD-S 1.6 (73 atoms): 681 s on 8 vCPUs (AMD EPYC).", "r²SCAN+rVV10 relaxation of one image across its path, in VASP, 137 runs (73 atoms): 352 to 5,894 s each on 16 vCPUs (AMD EPYC, Intel Xeon).", "r²SCAN+rVV10 search for a saddle in VASP, which didn't settle, 7 runs (73 atoms): 5,493 to 18,109 s each on 16 vCPUs (AMD EPYC, Intel Xeon).", "r²SCAN+rVV10 search for a saddle in VASP, with the guest's vibrations and any trials of other spin states there, 3 runs (73 atoms): 3,278 to 10,257 s each on 16 vCPUs (AMD EPYC).", "single points in VASP, with any trials of other spin states, by r²SCAN+rVV10, rev-vdW-DF2, RPBE+D3(0), 3 runs (72 to 73 atoms): 350 to 1,180 s each on 16 vCPUs (AMD EPYC, Intel Xeon).", "single points in VASP, with any trials of other spin states, by r²SCAN+rVV10, HSE06+D3(BJ), 3 runs (72 to 73 atoms): 269 to 727 s each on 32 vCPUs (AMD EPYC).", "single points in VASP, with any trials of other spin states, by r²SCAN+rVV10 (72 atoms): 181 s on 16 vCPUs (AMD EPYC).", "the guest's vibrations by finite differences, in r²SCAN+rVV10, in VASP (73 atoms): 1,248 s on 16 vCPUs (Intel Xeon).", "single points in VASP, with any trials of other spin states, by r²SCAN+rVV10, rev-vdW-DF2, RPBE+D3(0), 2 runs (1 to 2 atoms): 132 to 431 s each on 8 vCPUs (AMD EPYC).", "single points in VASP, with any trials of other spin states, by r²SCAN+rVV10, HSE06+D3(BJ), 2 runs (1 to 2 atoms): 121 to 284 s each on 8 vCPUs (AMD EPYC).", "single points in VASP, with any trials of other spin states, by r²SCAN+rVV10 (1 atoms): 139 s on 8 vCPUs (AMD EPYC).", "r²SCAN+rVV10 relaxation in VASP, with any trials of other spin states (2 atoms): 203 s on 8 vCPUs (Intel Xeon)."]}